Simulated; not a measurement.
{"formula": "Fe2ZrGe", "space_group": "Fm-3m", "property": "band gap", "method": {"name": "HSE06, without phonons or spin–orbit coupling", "program": "dft", "known_error": "In our tests HSE06 closed several narrow gaps, of up to 0.3 eV, and an optical one of 0.75 eV. A zero can also be false where the real crystal has a lower symmetry."}, "notes": ["The remaining notes are on the crystal's structure and ground state.", "r²SCAN can give a metal moments that are too large, or that the real one lacks, and can choose the wrong order."], "caution": "The crystal's structure or ground state is in some doubt; see the notes after the results.", "values": {"band_gap_eV": 0.0}, "structure": {"cell": {"a": 6.095}, "sites": [["Fe", "8c", 0.25, 0.25, 0.25], ["Zr", "4a", 0, 0, 0], ["Ge", "4b", 0.5, 0.5, 0.5]], "relaxed_in": "r²SCAN", "starting_structure": "a calculated one from the Alexandria database"}, "ground_state": {"method": "r²SCAN", "program": "dft", "energy_above_hull_meV_per_atom": 348, "band_gap_eV": 0.0, "magnetic_order": "antiferromagnetic"}, "notes_on_the_results": {"notes": ["HSE06's result is from a start with a U on the d or f orbitals (but none in the result), which ends 147 meV per atom below the usual start, with no atom moved.", "The remaining notes are on the crystal's structure and ground state.", "In its magnetic order, a distortion strains the crystal by up to 1.4%, which is averaged out in the structure that is given."]}, "run_times": {"this_property": ["HSE06 single point with band energies, 2 runs (8 atoms, 180 k-points, bands at 6 k-points, spin-polarised): 48 to 71 s each on 16 vCPUs (AMD EPYC).", "HSE06 single point (8 atoms, 180 k-points, spin-polarised): 73 s on 16 vCPUs (Intel Xeon).", "Together these used 51 vCPU-minutes."]}}